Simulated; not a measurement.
{"formula": "KSb", "space_group": "P2_1/c", "property": "relaxed structure and ground state", "method": {"name": "PBE+D3", "program": "dft", "in_general": "The crystal is relaxed with density functional theory in a plane-wave PAW code, using PBE+D3, with spin. That is PBE, a GGA functional, with the D3(BJ) correction for dispersion forces. DFT starts from a learned potential's guess (PET-MAD or PET-OMat) where that lies near the starting structure, and from the starting structure too where the guess goes far. A few collinear magnetic orders are tried wherever a moment survives, and the relaxation keeps the starting symmetry unless such an order lowers it. All this is at 0 K, for perfectly ordered crystals, without zero-point energy, spin–orbit coupling or a Hubbard U."}, "structure": {"cell": {"a": 7.097, "b": 6.926, "c": 13.257, "beta": 115.24}, "sites": [["K", "4e", 0.2219, 0.1003, 0.3319], ["K", "4e", 0.2376, 0.6663, 0.5329], ["Sb", "4e", 0.3129, 0.1661, 0.6199], ["Sb", "4e", 0.3195, 0.6009, 0.2884]], "relaxed_in": "PBE+D3", "starting_structure": "a measured one from the Crystallography Open Database", "before_relaxation": {"space_group": "P2_1/c", "cell": {"a": 7.156, "b": 6.917, "c": 13.355, "beta": 115.17}, "sites": [["K", "4e", 0.2189, 0.101, 0.3318], ["K", "4e", 0.2395, 0.6668, 0.5317], ["Sb", "4e", 0.3191, 0.1662, 0.6231], ["Sb", "4e", 0.3222, 0.6009, 0.2865]]}}, "values": {"volume_Å3_per_atom": 36.84, "density_g_per_cm3": 3.62, "formation_energy_eV_per_atom": -0.434, "band_gap_eV": 0.73, "least_direct_gap_eV": 0.76, "magnetic_order": "none"}, "measured": ["Measured at an unlisted temperature: a = 7.156 Å, b = 6.917 Å, c = 13.355 Å and β = 115.17° (Zeitschrift für Kristallographie 155, 307, 1981; COD 8103558). The relaxed volume is 1.5% smaller. In the measured cell, the relaxed fractional coordinates put every atom within 0.05 Å of its measured place."], "notes_on_the_results": {"notes": ["Relaxed KSb: space group P2_1/c, 16 atoms in the primitive cell, 36.84 Å³ per atom, 3.62 g/cm³", "Neighbours: K1 has 6 Sb at 3.48 to 3.63 Å and 2 K at 3.83 and 3.99 Å [1 more Sb at 4.19 Å]. K2 has 6 Sb at 3.55 to 3.74 Å and 3 K (1 at 3.83, 1 at 3.86 and 1 at 3.99 Å) [1 more Sb at 4.34 Å]. Sb1 has 2 Sb at 2.86 and 2.88 Å (109° apart) and 6 K at 3.53 to 3.74 Å [1 more K at 4.34 Å]. Sb2 has 2 Sb at 2.86 and 2.88 Å (114° apart) and 6 K at 3.48 to 3.63 Å [1 more K at 4.19 Å].", "Formation energy: −0.434 eV per atom, from bcc K (space group Im-3m) and rhombohedral Sb (space group R-3m).", "Magnetism: no moments survive from a start with parallel spins.", "Band gap (PBE+D3): 0.73 eV, indirect, from a point near k = (0.14, 0, 0.3) to a point near k = (0.25, 0, −0.06). At their nearest, the two edges' k-points lie 0.17 Å⁻¹ apart. The least direct gap is 0.76 eV, at a point near k = (0.23, 0, −0.02). Here k is in the reciprocal axes of the conventional cell."]}, "run_times": {"this_calculation": ["PBE+D3 single point (16 atoms, 18 k-points, spin-polarised): 37 s on 4 vCPUs (Intel Xeon).", "PBE+D3 relaxation, 2 runs (16 atoms): 7 s (72 k-points, 2 steps) and 11 s (36 k-points, 8 steps) on 16 vCPUs (AMD EPYC).", "PBE+D3 single point with band energies, 3 runs (16 atoms, 48 k-points): from 8 s (bands at 33 k-points) to 13 s (bands at 91 k-points) on 16 vCPUs (AMD EPYC), summing to 29 s.", "s-dftd3, D3 dispersion energies at several volumes (16 atoms): 1 s on 4 vCPUs (AMD EPYC).", "Together these used 15 vCPU-minutes."]}}